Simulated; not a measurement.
{"material": "amorphous SiO₂/largely crystalline HfO₂ with an oxide layer of Al, at 10.9×10¹⁴ cations/cm²", "family": "thinner and thicker dipole layers between amorphous silica and largely crystalline hafnia", "design": {"dopant": "Al", "codopant": null, "share": 50, "cations": 12}, "added_cations_1e14_per_cm2": {"Al": 10.88}, "method": "Learned potentials made this structure. NEP89 quenched the two films, and PET-MAD relaxed them, and then, with every mass set to 25 u, melted the middle of the stack at 5000 K, held it at 3200 K for 4.5 ps, cooled it to 1400 K in 9 ps and then to 100 K, and relaxed it. r²SCAN at 500 eV (PAW, Γ point, dipole correction) then relaxed it for up to 12 steps, towards 0.12 eV/Å. Atoms tagged 0 stayed where the potentials put them, and those tagged 2 moved as one body. The undoped stacks' and crystalline oxides' values were calculated beforehand in the DFT code, with the same PAW files. A threshold shift is the vacuum step of a blank, which is the same stack with a layer of HfO₂, less this stack's. The blank's layer has as many cations as this one. What HSE06 adds to the blank is taken from a blank with eight. No cell was tested for whether bonds still join the silica to the hafnia.", "check_against_measurements": "At this dose the method failed its check. With La, Al and Y, mean shifts from the blank were 0.37 V off, where predicting no shift gives 0.29, though the three came out in the measured order. From the stack with no layer, which wasn't the check's zero, they were 0.20 V off. The measured values were interpolated or scaled from other doses, and the other elements and quantities are unchecked at this one. Measured with Al alone, in other stacks: +40 mV for each 10¹⁴/cm² (Suarez-Segovia et al., IEEE Electron Device Letters), and +0.12 V for 0.56 nm of its oxide (Zheng et al., IEEE Transactions on Electron Devices, 2022).", "limits": "There is no silicon channel, gate metal or fixed charge, and the layer was put at the interface by hand. The potentials have no explicit long-range electrostatics. PET-MAD's energies favour large dipoles more than r²SCAN's do, so it probably exaggerates differences between layers. The slab's free faces can set its gap. The melt's height is fixed by an assumed volume for each oxide, which the added thickness mostly repeats.", "note": "This is one small glass. Its step scatters from glass to glass by 0.6 to 1.2 V, depending on the layer, so only the mean of many is a prediction. A state's shares are as the DFT code divides it among the atoms, and another division would give other shares.", "zero_of_the_shifts": "The blank only adds HfO₂ to HfO₂, which should shift nothing, yet its vacuum step lies 0.41 ± 0.05 V from that of the stack with no layer, for an unknown cause. So the zero of these shifts is unsure by about that much, and those from the blank were mostly more negative than the measured ones.", "threshold_shift_of_all_cells_V": {"mean": 0.295, "standard_error": 0.088, "cells": 125, "mean_from_the_stack_with_no_layer": 0.718}, "r2SCAN": {"vacuum_step_hafnia_less_silica_eV": -1.753, "slab_gap_eV": 4.011, "highest_filled_state_shares": {"O": 0.96, "Si": 0.02, "Hf": 0.01, "Al": 0.01}, "lowest_empty_state_shares": {"O": 0.4, "Si": 0.0, "Hf": 0.6, "Al": 0.0}, "threshold_shift_V": 1.659, "largest_force_left_eV_per_angstrom": 0.097, "dopants": {"Al": {"effective_coordination_number": 4.12, "oxygen_bond_angstrom": 1.792, "share_of_its_oxygens_on_Si": 0.21, "share_of_its_oxygens_on_Hf": 0.64}}, "Si_O_Si_bridges": 45, "oxygens_on_one_Si": 6, "O_O_bonds": 0}, "HSE06_on_that_structure": {"vacuum_step_hafnia_less_silica_eV": -1.892, "slab_gap_eV": 5.079}, "structure_from_the_learned_potentials": {"cell_angstrom": [10.5, 10.5, 29.0], "elements": "O O O O Si O O Si O O O Si O O Si O O Si O O O O O O O O O O Si O Si O Si O O Si O Si O O O O Si O Si O O Si O O Si Si Si O O Si O O O O O Si Si O Si Si O Si Si Si O O O O O O O O O O O Hf Hf O Hf Hf O O O O O O O O O O O O O Hf O Hf O Hf O O O Hf O O O O Hf O O O O O Hf O Hf O Hf Hf Hf Hf Hf Hf Hf Hf O O O Hf Hf O O Hf O O O Hf O Hf Al Al Al Al O Al Al Al Al O O O O Al O O O Al O O O O Al O O O Al O O O", "tags": "101111010100111100110011010010011000100010010101010101110000000101001001112111112221212111222121222222121211122211112212112111112122122222221112111111111111111111111111111111", "positions_angstrom": [[1.561, 2.041, 9.571], [8.316, 8.392, 5.192], [4.62, 5.041, 11.984], [3.85, 5.062, 14.969], [2.832, 1.814, 10.579], [7.766, 3.782, 12.076], [6.318, 6.711, 5.014], [3.549, 4.766, 10.732], [1.421, 1.264, 5.267], [6.576, 0.425, 9.9], [6.534, 1.057, 5.692], [5.37, 5.598, 5.705], [4.282, 9.571, 9.979], [4.255, 4.986, 9.314], [9.18, 9.203, 12.519], [10.362, 3.561, 11.931], [9.181, 1.003, 5.334], [1.27, 0.757, 8.564], [7.801, 9.829, 11.981], [8.693, 1.574, 11.047], [0.269, 9.429, 5.468], [5.67, 9.144, 5.5], [9.156, 7.67, 11.942], [3.331, 7.406, 8.93], [2.613, 5.385, 7.308], [6.89, 6.584, 11.21], [7.86, 4.992, 7.87], [8.038, 2.604, 7.05], [5.545, 6.504, 12.115], [3.978, 0.631, 5.468], [2.709, 4.539, 5.924], [9.17, 6.189, 9.803], [3.548, 8.204, 10.334], [3.137, 3.019, 6.221], [5.168, 0.045, 7.766], [8.206, 8.943, 8.092], [1.085, 9.988, 9.504], [0.126, 0.5, 5.851], [1.202, 4.577, 5.332], [2.591, 0.856, 7.638], [2.082, 5.415, 10.761], [9.595, 8.329, 7.514], [6.825, 8.054, 5.775], [4.485, 7.416, 11.344], [2.78, 1.459, 6.136], [3.158, 3.234, 11.387], [8.992, 4.563, 5.53], [8.281, 7.246, 10.644], [10.44, 6.802, 5.54], [6.305, 1.465, 12.284], [10.389, 5.257, 6.013], [1.391, 9.872, 11.118], [3.793, 6.082, 8.149], [0.02, 9.908, 11.907], [9.238, 3.645, 9.642], [7.322, 0.72, 11.321], [3.939, 5.173, 5.036], [8.042, 10.459, 7.527], [7.034, 8.044, 7.404], [0.086, 0.824, 7.463], [4.993, 6.322, 7.106], [9.786, 8.22, 5.898], [7.77, 4.099, 6.52], [8.101, 8.556, 9.66], [9.235, 4.966, 8.739], [5.084, 0.299, 9.343], [6.305, 4.276, 5.862], [5.329, 0.082, 6.143], [8.97, 3.178, 11.194], [7.97, 1.132, 6.415], [10.423, 5.112, 7.647], [2.192, 8.473, 11.171], [1.282, 3.669, 15.975], [9.925, 3.83, 20.127], [5.8, 7.08, 23.932], [9.954, 6.993, 20.432], [4.939, 5.302, 18.405], [4.697, 1.662, 18.516], [4.698, 0.03, 20.411], [2.445, 5.322, 18.33], [8.562, 1.829, 22.17], [1.842, 8.826, 23.559], [4.428, 0.077, 22.459], [4.756, 3.57, 20.331], [9.676, 3.579, 22.459], [3.577, 7.025, 18.635], [5.84, 5.324, 21.976], [4.78, 7.038, 20.324], [1.886, 0.015, 19.873], [4.751, 8.878, 18.442], [8.241, 7.075, 23.985], [2.99, 0.077, 23.983], [3.313, 5.327, 22.171], [4.071, 7.383, 16.335], [0.549, 7.079, 23.931], [2.134, 1.887, 18.168], [5.8, 3.576, 23.934], [0.592, 8.825, 21.974], [2.99, 3.576, 23.986], [1.841, 5.326, 23.558], [8.241, 0.076, 23.983], [7.094, 8.826, 23.56], [3.964, 3.085, 16.671], [1.842, 1.825, 23.559], [2.213, 8.596, 18.163], [0.59, 5.327, 21.972], [10.432, 6.33, 18.173], [0.724, 8.761, 19.802], [2.048, 7.119, 20.129], [3.313, 1.828, 22.17], [8.564, 8.826, 22.17], [8.561, 5.328, 22.169], [2.399, 8.579, 15.983], [0.319, 8.728, 16.334], [1.945, 3.548, 20.058], [8.267, 0.338, 17.057], [8.241, 3.578, 23.986], [5.84, 1.819, 21.977], [2.251, 1.941, 15.84], [0.59, 1.818, 21.975], [3.492, 3.549, 18.649], [7.229, 0.071, 19.597], [7.093, 1.825, 23.561], [6.036, 8.891, 19.928], [9.038, 1.809, 16.104], [0.94, 5.416, 19.797], [0.782, 1.833, 19.784], [6.246, 5.326, 19.841], [4.427, 3.578, 22.463], [6.005, 1.724, 19.94], [2.99, 7.076, 23.984], [5.841, 8.825, 21.976], [9.936, 0.096, 20.3], [9.678, 0.078, 22.457], [7.093, 5.327, 23.561], [3.313, 8.827, 22.169], [0.55, 3.579, 23.928], [4.428, 7.079, 22.46], [5.8, 0.078, 23.932], [0.549, 0.077, 23.931], [7.25, 7.304, 19.754], [3.403, 0.034, 18.511], [7.205, 3.315, 19.63], [9.678, 7.078, 22.457], [5.078, 3.878, 15.644], [5.044, 6.416, 15.248], [1.144, 4.612, 11.979], [10.402, 7.001, 16.493], [8.527, 3.599, 16.988], [3.747, 3.795, 13.386], [7.88, 5.23, 16.704], [8.887, 7.034, 18.989], [8.84, 0.033, 18.724], [3.039, 2.38, 14.147], [1.809, 9.381, 14.334], [4.208, 1.603, 9.766], [1.427, 6.576, 15.673], [8.757, 3.528, 18.795], [0.336, 1.007, 15.507], [9.649, 1.86, 18.518], [9.286, 9.375, 14.089], [0.208, 9.809, 14.93], [7.964, 2.232, 14.577], [9.422, 8.776, 18.691], [2.375, 0.614, 11.553], [5.465, 3.425, 13.994], [6.936, 2.751, 13.262], [6.225, 5.208, 16.017], [3.067, 0.004, 16.514], [2.066, 4.762, 13.396], [1.999, 5.023, 15.17], [5.66, 6.816, 13.671], [8.81, 6.499, 16.074], [7.986, 5.408, 18.548]]}, "structure_after_r2SCAN": {"cell_angstrom": [10.5, 10.5, 29.0], "elements": "O O O O Si O O Si O O O Si O O Si O O Si O O O O O O O O O O Si O Si O Si O O Si O Si O O O O Si O Si O O Si O O Si Si Si O O Si O O O O O Si Si O Si Si O Si Si Si O O O O O O O O O O O Hf Hf O Hf Hf O O O O O O O O O O O O O Hf O Hf O Hf O O O Hf O O O O Hf O O O O O Hf O Hf O Hf Hf Hf Hf Hf Hf Hf Hf O O O Hf Hf O O Hf O O O Hf O Hf Al Al Al Al O Al Al Al Al O O O O Al O O O Al O O O O Al O O O Al O O O", "tags": "101111010100111100110011010010011000100010010101010101110000000101001001112111112221212111222121222222121211122211112212112111112122122222221112111111111111111111111111111111", "positions_angstrom": [[1.567, 2.05, 9.544], [8.316, 8.392, 5.192], [4.807, 4.961, 11.985], [4.192, 5.118, 15.017], [2.858, 1.845, 10.525], [8.1, 3.797, 12.163], [6.318, 6.711, 5.014], [3.661, 4.823, 10.751], [1.421, 1.264, 5.267], [6.627, 0.451, 9.945], [6.534, 1.057, 5.692], [5.37, 5.598, 5.705], [4.41, 9.533, 10.017], [4.305, 5.0, 9.304], [9.314, 9.228, 12.554], [10.661, 3.388, 11.867], [9.181, 1.003, 5.334], [1.27, 0.757, 8.564], [7.93, 9.894, 12.063], [8.821, 1.567, 10.988], [0.269, 9.429, 5.468], [5.67, 9.144, 5.5], [9.239, 7.717, 11.931], [3.35, 7.419, 8.92], [2.613, 5.385, 7.308], [6.991, 6.589, 11.184], [7.86, 4.992, 7.87], [8.038, 2.604, 7.05], [5.667, 6.486, 12.087], [3.978, 0.631, 5.468], [2.709, 4.539, 5.924], [9.21, 6.221, 9.764], [3.623, 8.185, 10.331], [3.137, 3.019, 6.221], [5.168, 0.045, 7.766], [8.206, 8.943, 8.092], [1.147, 9.981, 9.502], [0.126, 0.5, 5.851], [1.202, 4.577, 5.332], [2.591, 0.856, 7.638], [2.227, 5.512, 10.9], [9.595, 8.329, 7.514], [6.825, 8.054, 5.775], [4.534, 7.282, 11.285], [2.78, 1.459, 6.136], [3.122, 3.285, 11.312], [8.992, 4.563, 5.53], [8.372, 7.28, 10.634], [10.44, 6.802, 5.54], [6.5, 1.563, 12.318], [10.389, 5.257, 6.013], [1.486, 9.886, 11.109], [3.793, 6.082, 8.149], [0.124, 9.944, 11.903], [9.332, 3.667, 9.655], [7.443, 0.754, 11.33], [3.939, 5.173, 5.036], [8.042, 10.459, 7.527], [7.034, 8.044, 7.404], [0.086, 0.824, 7.463], [4.993, 6.322, 7.106], [9.786, 8.22, 5.898], [7.77, 4.099, 6.52], [8.128, 8.592, 9.669], [9.235, 4.966, 8.739], [5.145, 0.293, 9.353], [6.305, 4.276, 5.862], [5.329, 0.082, 6.143], [9.205, 3.143, 11.196], [7.97, 1.132, 6.415], [10.423, 5.112, 7.647], [2.301, 8.504, 11.194], [1.654, 3.698, 16.039], [10.405, 3.926, 20.119], [6.322, 7.184, 23.956], [10.442, 7.08, 20.453], [5.41, 5.402, 18.421], [5.168, 1.756, 18.53], [5.184, 0.134, 20.428], [2.907, 5.412, 18.344], [9.084, 1.932, 22.193], [2.364, 8.929, 23.582], [4.95, 0.18, 22.483], [5.239, 3.666, 20.347], [10.198, 3.682, 22.483], [4.032, 7.128, 18.641], [6.362, 5.427, 22.0], [5.265, 7.145, 20.332], [2.372, 0.11, 19.903], [5.203, 8.978, 18.459], [8.763, 7.178, 24.008], [3.512, 0.18, 24.006], [3.835, 5.43, 22.194], [4.449, 7.478, 16.356], [1.071, 7.182, 23.954], [2.58, 1.964, 18.189], [6.322, 3.68, 23.958], [1.114, 8.928, 21.997], [3.512, 3.68, 24.01], [2.363, 5.43, 23.582], [8.763, 0.179, 24.006], [7.616, 8.929, 23.583], [4.362, 3.154, 16.693], [2.364, 1.928, 23.582], [2.638, 8.696, 18.17], [1.112, 5.43, 21.996], [10.882, 6.429, 18.185], [1.216, 8.863, 19.814], [2.53, 7.215, 20.139], [3.835, 1.931, 22.194], [9.086, 8.929, 22.193], [9.083, 5.431, 22.192], [2.765, 8.679, 15.977], [0.699, 8.792, 16.334], [2.427, 3.636, 20.084], [8.705, 0.393, 17.095], [8.763, 3.681, 24.01], [6.362, 1.922, 22.0], [2.616, 1.97, 15.85], [1.112, 1.921, 21.998], [3.949, 3.636, 18.67], [7.698, 0.174, 19.626], [7.615, 1.928, 23.584], [6.501, 8.992, 19.941], [9.408, 1.872, 16.118], [1.414, 5.511, 19.808], [1.245, 1.932, 19.792], [6.719, 5.436, 19.851], [4.949, 3.681, 22.486], [6.476, 1.832, 19.957], [3.512, 7.18, 24.008], [6.363, 8.928, 22.0], [10.422, 0.214, 20.319], [10.2, 0.181, 22.481], [7.615, 5.43, 23.584], [3.835, 8.93, 22.193], [1.072, 3.682, 23.952], [4.95, 7.182, 22.483], [6.322, 0.181, 23.956], [1.071, 0.18, 23.954], [7.735, 7.418, 19.772], [3.866, 0.134, 18.522], [7.682, 3.418, 19.649], [10.2, 7.181, 22.481], [5.476, 3.972, 15.696], [5.373, 6.493, 15.258], [1.498, 4.373, 12.023], [10.81, 7.062, 16.495], [8.897, 3.67, 17.0], [4.096, 3.867, 13.489], [8.276, 5.314, 16.704], [9.363, 7.14, 19.022], [9.304, 0.133, 18.76], [3.416, 2.396, 14.163], [2.135, 9.446, 14.324], [4.247, 1.596, 9.754], [1.831, 6.637, 15.69], [9.219, 3.625, 18.794], [0.686, 1.052, 15.481], [10.095, 1.956, 18.53], [9.562, 9.36, 14.118], [0.517, 9.842, 14.906], [8.26, 2.231, 14.627], [9.903, 8.883, 18.736], [2.438, 0.655, 11.522], [5.817, 3.52, 14.049], [7.239, 2.775, 13.316], [6.608, 5.33, 16.011], [3.465, 0.083, 16.532], [2.364, 4.695, 13.468], [2.34, 5.06, 15.219], [5.81, 6.866, 13.622], [9.253, 6.519, 16.032], [8.443, 5.517, 18.547]]}, "run_times": ["melt and quench of 2 cells with the learned potential PET-MAD, 64 runs (174 atoms): 3,056 to 6,190 s each on 4 vCPUs (AMD EPYC).", "r²SCAN relaxation, 128 runs (174 atoms): 103 to 1,002 s each on 16 vCPUs (AMD EPYC, Intel Xeon).", "HSE06 single point, 4 runs (174 atoms): 357 to 930 s each on 16 vCPUs (AMD EPYC, Intel Xeon)."]}